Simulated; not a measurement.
{"formula": "BiCuPdSe3", "space_group": "P2_12_12_1", "property": "point defect", "of": {"defect": "Pd on Cu's site"}, "method": {"name": "HSE06 supercell at one k-point, with the atoms held where r²SCAN left them after a search in PBEsol, and corrected for its size", "program": "VASP 6.6.1, with our DFT code for the band gap and the permittivities, our DFT code for the step to the valence-band top, and pydefect 0.10.1 for the correction", "known_error": "This sort of defect wasn't checked systematically, but donors' levels deeper than 0.1 eV were 0.3 eV from measured ones on average, and anion vacancies' 0.5 eV. Any check of this hybrid's levels against measurement, here or in the notes, used r²SCAN's step from the supercell's highest filled level to the valence-band top. None was repeated with the hybrid's own step, which is used here. That step is calculated in our DFT code, and is taken to be the same in VASP."}, "notes": ["Charges from +3 to −1 were calculated, in a supercell of 48 atoms whose images lie 9.5 Å apart. There, at one mean-value k-point, away from Γ, VASP relaxed 17 defect structures with PBEsol, and then, with r²SCAN, the best at each charge that the defect held. A relaxation stops, often at its first step in the second functional, once it is predicted to gain under 4 meV more in the first or 8 meV in the second, and that gain is counted. One that runs out of steps may have up to 50 meV left. The size correction (after Kumagai and Oba) uses a static permittivity of 29 to 35 by axis, from our DFT code's perturbation theory with r²SCAN. That functional gives this crystal a direct gap of only 0.53 eV, so the permittivity is a rough one, from a coarse k-mesh that avoids the points of high symmetry.", "Each charge's spin was chosen at a k-point that splits degenerate levels, and in PBEsol unless another came close there, so a higher one may be the true one. Only the nearest neighbours are listed, so longer bonds may be left out.", "The remaining notes are on the crystal's structure and ground state.", "r²SCAN puts Cu's and Ag's filled d levels too high, so such a compound's gap is typically 0.6 to 1.1 eV too narrow, and can close."], "caution": "Some of these results are doubtful; see the notes after them.", "structure": {"cell": {"a": 5.125, "b": 8.054, "c": 13.437}, "sites": [["Bi", "4a", 0.0879, 0.1216, 0.1326], ["Cu", "4a", 0.0301, 0.1147, 0.4393], ["Pd", "4a", 0.0068, 0.6342, 0.7503], ["Se", "4a", 0.2284, 0.1331, 0.9124], ["Se", "4a", 0.2331, 0.6331, 0.9142], ["Se", "4a", 0.2463, 0.3822, 0.7026]], "relaxed_in": "r²SCAN", "starting_structure": "a measured one from the Crystallography Open Database"}, "values": {"host_band_gap_eV": 1.0, "stable_charges": [1, 0, -1], "further_charges_may_be_stable": true, "transition_levels": [{"charges": "+1/0", "above_valence_band_eV": 0.35, "below_conduction_band_eV": 0.66}, {"charges": "0/-1", "above_valence_band_eV": 0.49, "below_conduction_band_eV": 0.51}]}, "ground_state": {"method": "r²SCAN", "program": "our DFT code", "energy_above_hull_meV_per_atom": 0, "magnetic_order": "none"}, "notes_on_the_results": {"notes": ["VASP then ran HSE06 on five of the defect's structures and on the perfect cell, with the atoms held. Those are the states that were stable in r²SCAN or might become so, with any other spin that lay lowest in PBEsol but that neither of the two could hold, and the hybrid hasn't tested any other charge. The valence-band top is the perfect cell's highest level, moved by HSE06's own step from its k-point to the true top, and the gap of 1.0 eV is HSE06's by our DFT code. These values leave out spin–orbit coupling, which narrows the ground state's gap by 0.09 eV. The step from the perfect cell's highest filled level to the valence-band top is 0.14 eV, by two HSE06 runs in our DFT code on r²SCAN's structures: the perfect supercell at its one k-point, and the crystal's own cell on a k-mesh. Having only one k-point shifts that level, usually downwards through the exact exchange, and counting the step from it cancels that error.", "A carrier is widely spread in the hybrid. In so small a cell its exchange with itself and the size correction then make its level too deep, so that isn't settled.", "A charge of +2 isn't counted, since its last carriers are probably the band's own, which only so small a cell holds near the defect.", "As the Fermi level rises through the gap, the defect's charge seems to go from +2 to +1, then 0, then −1. (+2/+1) isn't settled, and came out 0.06 eV above the valence-band top and 0.95 eV below the conduction-band bottom. (+1/0) lies 0.35 eV above the valence-band top and 0.66 eV below the conduction-band bottom. (0/−1) lies 0.49 eV above the valence-band top and 0.51 eV below the conduction-band bottom.", "Counting from the valence-band top, the study from r²SCAN's energies, in the same gap, has (+1/0) at 0.44 eV; (0/−1) at 0.60 eV.", "At a charge of +1, with two unpaired electrons and 42% of the atoms' spin on one Pd, it has 4 Se at 2.46 to 2.49 Å, where Cu had 4 Se at 2.39 Å. At a charge of 0, with one unpaired electron and 48% of the atoms' spin on one Pd, it has 4 Se at 2.44 to 2.60 Å, where Cu had 4 Se at 2.39 Å, and lies 0.3 Å off the site. At a charge of +2, with one unpaired electron and 43% of the atoms' spin on one Pd, it has 4 Se at 2.44 to 2.51 Å, where Cu had 4 Se at 2.39 Å, and lies 0.3 Å off the site. At a charge of −1, it has 4 Se at 2.44 to 2.60 Å, where Cu had 4 Se at 2.39 Å, and lies 0.4 Å off the site.", "At a charge of +2 a carrier has a wide orbital, which in so small a cell gains up to 0.12 eV too much by exchange with itself, so it may be bound that much less.", "Where Pd has a partly filled d or f shell, its levels are less sure, since its structures and spins come from semilocal functionals, and a hybrid too can misplace such a shell. That near the valence-band top, and at so high a charge, (+2/+1) may not lie in the gap at all, given the error of the correction for the cell's size.", "The charge 0 is stable by only 0.07 eV, which is within this method's error, so it may not be stable at all.", "The remaining notes are on the crystal's structure and ground state.", "The ground state's band edges weren't searched for again with spin–orbit coupling, so its gap with that may be too wide."]}, "run_times": {"this_property": ["Our DFT code, HSE06 single point with band energies (24 atoms, 30 k-points, bands at 9 k-points): 12 min on 32 vCPUs (AMD EPYC).", "Our DFT code, r²SCAN single point with band energies (24 atoms, 54 k-points, bands at 4 k-points): 23 s on 16 vCPUs (AMD EPYC).", "Our DFT code, r²SCAN DFPT permittivity and Born charges with their ground state (24 atoms, 30 k-points): 36 min on 16 vCPUs (AMD EPYC).", "Our DFT code, r²SCAN DFPT Γ-point phonons with their ground state (24 atoms, 30 k-points): 6.2 h on 16 vCPUs (AMD EPYC).", "pydefect, finite-size charge corrections, 22 runs: 2 to 3 s each on 4 vCPUs (AMD EPYC), summing to 50 s.", "Our DFT code, HSE06 single point of the perfect supercell for the step to the valence-band top (48 atoms, 1 k-point): 34 s on 16 vCPUs (Intel Xeon).", "Our DFT code, HSE06 single point with band edges for the step to the valence-band top (24 atoms, 30 k-points): 3.1 min on 16 vCPUs (Intel Xeon).", "Its runs, timed or not, include those on the perfect crystal, and the semilocal search for the defect's structures."]}}